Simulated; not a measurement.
{"series": "Films of OsAl (CsCl type) with diffuse faces", "what_changes": "the face and the current's direction", "about": "These values are gathered from the members' own records, and the series may have further members that aren't given here. A pair of members is compared in the methods that have both. The methods disagree on it if two put it in opposite orders, each by more than any stated margin, and it's otherwise too close to tell if one is within that margin. Signs are counted likewise. A percentage is null where the mean size is within the margin. Agreement between methods doesn't show that they're right.", "quantities": [{"quantity": "the resistivity at 10 nm and 295 K, in µΩ cm", "methods_and_checks": ["Plane-wave PAW DFT, on perfect crystals, each at its functional's own 0 K lattice. Each film or square line is a flawless single crystal at 295 K, with the bulk's bands, and with walls that are assumed to scatter every electron diffusely. Grain boundaries, liners, surface states and confinement are left out, so the narrowest widths only show that model's limit. It's solved in the relaxation-time approximation, in which each state takes the transport time of the nearest patch of the Fermi surface in the bulk's full Boltzmann solution for scattering by phonons. A mean is over 192 evenly spread orientations, as for long grains in series. This model passed its lab check on elemental metals' films. With diffuse faces the main method differed from 16 measured rises in resistivity of thin single-crystal films, of 6 elemental metals and nearly all from one laboratory, by 39% on average (12 too low), where our limit for passing is 50%, and gave about half of the one magnet's. It differed from 12 less certain values by a factor of 1.5 on average. An earlier study of this model missed a stricter limit on more films. Lines are unchecked. No compound has a firm check. The indices count a conventional cell whose a, b and c are 3.00, 3.00 and 3.00 Å."], "members": [{"member": "(001), with the current along [100]", "r²SCAN": 8.19, "PBEsol": 7.83, "RPBE": 8.72, "r²SCAN with spin–orbit coupling": 10.3}, {"member": "(001), with the current at right angles to [100]", "r²SCAN": 8.19, "PBEsol": 7.83, "RPBE": 8.72, "r²SCAN with spin–orbit coupling": 10.3}, {"member": "(110), with the current along [001]", "r²SCAN": 8.41, "PBEsol": 8.05, "RPBE": 8.93, "r²SCAN with spin–orbit coupling": 10.4}, {"member": "(110), with the current at right angles to [001]", "r²SCAN": 10.2, "PBEsol": 9.95, "RPBE": 10.8, "r²SCAN with spin–orbit coupling": 11.1}, {"member": "(111), with the current along [10-1]", "r²SCAN": 9.71, "PBEsol": 9.41, "RPBE": 10.3, "r²SCAN with spin–orbit coupling": 10.9}, {"member": "(111), with the current at right angles to [10-1]", "r²SCAN": 9.71, "PBEsol": 9.41, "RPBE": 10.3, "r²SCAN with spin–orbit coupling": 10.9}], "agreement": {"margin": 0.09, "all methods": {"on_each_member's_sign": {"agree": 6, "disagree": 0}, "on_each_pair's_order": {"agree": 13, "disagree": 0, "too_close_to_tell": 2}}, "PBEsol against r²SCAN": {"on_each_member's_sign": {"agree": 6, "disagree": 0}, "on_each_pair's_order": {"agree": 13, "disagree": 0, "too_close_to_tell": 2}, "mean_difference": -0.322, "mean_absolute_difference_as_percent_of_the_mean_size": 3.5, "mean_absolute_difference_in_changes_between_members_as_percent_of_their_mean_size": 5.0}, "RPBE against r²SCAN": {"on_each_member's_sign": {"agree": 6, "disagree": 0}, "on_each_pair's_order": {"agree": 13, "disagree": 0, "too_close_to_tell": 2}, "mean_difference": 0.56, "mean_absolute_difference_as_percent_of_the_mean_size": 6.2, "mean_absolute_difference_in_changes_between_members_as_percent_of_their_mean_size": 4.0}, "r²SCAN with spin–orbit coupling against r²SCAN": {"on_each_member's_sign": {"agree": 6, "disagree": 0}, "on_each_pair's_order": {"agree": 13, "disagree": 0, "too_close_to_tell": 2}, "mean_difference": 1.58, "mean_absolute_difference_as_percent_of_the_mean_size": 17.4, "mean_absolute_difference_in_changes_between_members_as_percent_of_their_mean_size": 60.4}}}]}